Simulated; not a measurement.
{"formula": "PbCO3", "space_group": "Pnma", "property": "the cohesive energy", "method": {"name": "diffusion Monte Carlo on cohesion, starting from the crystal as relaxed in r²SCAN", "program": "QMCPACK 4.4.0; Quantum ESPRESSO 7.5", "as_run": ["QMCPACK calculated the energy by diffusion Monte Carlo, with the nodes of LDA's orbitals, for the structure that r²SCAN relaxed, and moved no atom."], "by_quantity": ["cohesive energy: diffusion Monte Carlo"], "in_general": "Fixed-node diffusion Monte Carlo on LDA's orbitals with ccECP pseudopotentials, extrapolated from two supercells and two time steps, without vibrations or spin–orbit coupling. In our tests this set-up missed twelve simple crystals' measurements without zero-point energy (Goldzak et al., 2022) by 0.05 eV per atom on average and 0.12 at most. r²SCAN's average was 0.06. This set-up missed some compounds of Ti or later groups' metals by up to 0.8. Quantum ESPRESSO gives the crystal's orbitals and size corrections, and QMCPACK its energy. The free atoms are QMCPACK's on PySCF's orbitals, or PySCF's alone for H, Li, Be, Na and Mg. Our own scripts extrapolate the energies.", "caveats": ["In our tests, compounds of Ga, Ge, In, Sn, Pb and Bi, whose pseudopotentials have the outer d shell in the core, were bound from 0.5 eV too strongly to 1.2 too weakly for each such atom, so the cohesive energy of PbCO₃ may be off by up to 0.24 eV per atom, beyond its error.", "Spin–orbit coupling, which is left out, lowers the free atoms by about 0.29 eV per atom, by measured or calculated levels, so the cohesive energy of PbCO₃ is too high by up to about that much, here and in a functional alike.", "The error is that of the walks' statistics and of the extrapolation from two supercells to an endless crystal, with an allowance for the fixed nodes and the pseudopotentials. That allowance, 0.06 eV per atom, mostly cancels between two forms of one formula. But a run scatters by about 0.02, or about its statistical error where that is larger, and such scatter doesn't cancel."]}, "notes": ["QMCPACK calculated the energy by diffusion Monte Carlo, with the nodes of LDA's orbitals, for the structure that r²SCAN relaxed, and moved no atom.", "The error is that of the walks' statistics and of the extrapolation from two supercells to an endless crystal, with an allowance for the fixed nodes and the pseudopotentials. That allowance, 0.06 eV per atom, mostly cancels between two forms of one formula. But a run scatters by about 0.02, or about its statistical error where that is larger, and such scatter doesn't cancel. The statistical error is a chosen aim, which longer walks would lower."], "caution": "Some of these results are doubtful; see the notes after them.", "structure": {"cell": {"a": 6.095, "b": 5.189, "c": 8.529}, "sites": [["Pb", "4c", 0.2459, 0.25, 0.0831], ["C", "4c", 0.0886, 0.25, 0.7397], ["O", "4c", 0.097, 0.25, 0.5887], ["O", "8d", 0.0906, 0.0351, 0.8154]], "relaxed_in": "r²SCAN", "starting_structure": "a measured one from the Crystallography Open Database"}, "values": {"cohesive_energy_by_diffusion_Monte_Carlo_in_eV_per_atom": 5.27, "correction_by_diffusion_Monte_Carlo_to_the_cohesive_energy_in_eV_per_atom": null}, "notes_on_the_results": {"notes": ["Cohesive energy by diffusion Monte Carlo: 5.27 ± 0.07 eV per atom, from free atoms with the same pseudopotentials, without zero-point motion.", "r²SCAN itself gives 5.28 eV per atom. The difference, −0.01, doesn't count as a correction, since this set-up may have a larger error for such a compound.", "The walks were in supercells of 20 and 60 atoms at a time step of 0.025 Ha⁻¹, and in the smaller at 0.05 too. Their cohesive energies were first corrected in LDA, by +0.016 and −0.008 eV per atom for their k-points, and by −0.315 and −0.105 for their size, after Kwee, Zhang and Krakauer (2008). The extrapolation to an endless crystal then changes the larger's by +0.008, and that to no time step by −0.026. The walks' statistics alone give an error of 0.026. In our tests, compounds of Ga, Ge, In, Sn, Pb and Bi, whose pseudopotentials have the outer d shell in the core, were bound from 0.5 eV too strongly to 1.2 too weakly for each such atom, so the cohesive energy of PbCO₃ may be off by up to 0.24 eV per atom, beyond its error. Spin–orbit coupling, which is left out, lowers the free atoms by about 0.29 eV per atom, by measured or calculated levels, so the cohesive energy of PbCO₃ is too high by up to about that much, here and in a functional alike."], "on_the_method": {"uncertainty_of_the_calculation": {"cohesive energy": "0.07 eV per atom"}}}, "run_times": {"this_calculation": ["Quantum ESPRESSO, LDA ground states without and with the KZK finite-size correction (20 atoms, 4×4×4 k-mesh, 420 Ry cutoff): 9.2 min on 32 vCPUs (AMD EPYC)."]}}